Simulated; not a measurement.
{"material": "Fm-3m ThSe(100) on P4/mmm TiAl(001)", "family": "joints between two conductors", "design": {"substrate": "TiAl", "film": "ThSe", "fit": 1}, "method": "One abrupt interface between two stoichiometric slabs in vacuum, at 0 K, with the film strained to the substrate. Indices are on the axes of each space group's standard setting. Each crystal was relaxed beforehand in r²SCAN+rVV10 in VASP. The learned potential PET-MAD ranked its faces and endings, and with D3 chose the arrangement, and but for magnetic metals and some other magnets set the film's thinning and inner displacements and each slab's far face, which DFT holds as they are. r²SCAN+rVV10 in our DFT code (PAW, 480 eV, dipole correction) relaxed up to 6 Å on each side of the interface, and the same atoms of each slab alone, for up to three pairs of endings. The values are those of the pair with the highest work of separation less the cost of its two cuts, which is the potential's less what the bare slabs gain in DFT.", "check_against_measurements": {"summary": "The works were compared with published values for 30 pairs. The 6 pairs of solid elements, whose values rest on estimated surface energies, were 0.27 J/m² off (root mean square), but the 24 of a metal on a carbide, nitride or boride, mostly measured as liquid drops and then raised by 28% (the median by which the solid metals' calculated surface energies exceed their liquids' measured surface tensions), were 1.3 J/m² too high on average, and their differences hardly beat predicting none (1.15 against 1.26 J/m²). The work functions of 41 faces, nearly all of elements, were 0.31 eV off, and 0.11 eV too low on average. Works between other compounds, and the distance, are unchecked. About a fifth of the library was added after this comparison: most of its magnets, ordered alloys and semimetals, every crystal of over 24 atoms, and those with Pr, Nd or a noble gas.", "properties": {"work of separation": {"bar": "missed, with an error in a change of 1.18 J/m², against a bar of 0.45 and 1.44 for predicting no change", "least_change_taken_as_resolved": "1.45 J/m²"}, "contact potential": {"bar": "missed, with an error in a change of 0.41 eV, against a bar of 0.30 and 0.82 for predicting no change", "least_change_taken_as_resolved": "0.45 eV"}}}, "warnings": ["Nothing tests how far the two crystals would react in time, or whether this interface could be grown. Other faces, endings or oxygen contents can give very different values."], "substrate": {"formula": "TiAl", "space_group": "P4/mmm", "lattice_lengths_A": [2.806, 2.806, 4.061], "face": "(001)", "cells_in_the_ending": 1, "outer_planes_before_relaxing": "Ti, Al at 2.0 Å", "on_the_relaxed_bare_face": "each element's outermost atom lies at a depth of 0.0 Å for Ti and 1.9 Å for Al", "bare_work_function_eV": 4.7}, "film": {"formula": "ThSe", "space_group": "Fm-3m", "lattice_lengths_A": [5.926, 5.926, 5.926], "face": "(100)", "cells_in_the_ending": 1, "outer_planes_before_relaxing": "ThSe, ThSe at 3.0 Å", "on_the_relaxed_bare_face": "each element's outermost atom lies at a depth of 0.0 Å for Se and 0.6 Å for Th", "note": "The lattice lengths are the unstrained crystal's, and the bare levels the strained film's.", "bare_work_function_eV": 2.68}, "fit": "4 cells of ThSe(100) on 9 of TiAl(001), with [01-1] along [100], in 70.9 Å² and 86 atoms; the film is strained by +0.4% and +0.4% in the plane and +0.1% along its normal", "values": {"work_of_separation_J_per_m2": 2.21, "shortest_distance_across_A": 2.54, "contact_potential_eV": -2.02}, "standard_errors": {}, "definitions": {"work_of_separation_J_per_m2": "The energy to part the interface into two relaxed slabs, with the film still strained.", "shortest_distance_across_A": "The shortest distance between an atom of the substrate and one of the film.", "contact_potential_eV": "The film's work function less the substrate's, on the bare faces that join."}, "search": ["the learned potential PET-MAD, with D3's dispersion, relaxed 32 placings of 2 pairs of endings, and has a work of separation of 2.33 J/m² for this one", "TiAl ends, before relaxing and in one cell of its face, in Ti, Al at 2.0 Å", "ThSe ends, before relaxing and in one cell of its face, in ThSe, ThSe at 3.0 Å"], "other_endings": ["in the same DFT with TiAl ending in Al, Ti at 2.0 Å, which ranks 0.80 J/m² behind: contact potential −1.52 eV and work of separation 1.39 J/m², with a bare work function of 4.20 eV for TiAl and Se–Al nearest across (its joined cell's furthest atom, of Se, moved 0.24 Å)"], "bonding": "shortest distance across 2.54 Å (Se–Ti, the film's atom first); contacts within 1.17 times their covalent radii and 0.7 Å of both atoms' shortest: Se–Ti 12.7 per nm² at 2.54–2.87 Å, Th–Ti 5.6 per nm² at 3.13–3.14 Å", "structure": {"cell_A": [[8.419, 0.0, 0.0], [0.0, 8.419, 0.0], [0.0, 0.0, 35.84]], "symbols": "Al Ti Al Ti Al Ti Al Ti Al Ti Al Ti Al Ti Al Ti Al Ti Al Ti Al Ti Al Ti Al Ti Al Ti Al Ti Al Ti Al Ti Al Ti Al Ti Al Ti Al Ti Al Ti Al Ti Al Ti Al Ti Al Ti Al Ti Th Se Th Se Th Se Th Se Th Se Th Se Th Se Th Se Th Se Th Se Th Se Th Se Th Se Th Se Th Se Th Se", "substrate_atoms": 54, "positions_from_the_learned_potential_A": [[1.4, 1.4, 6.98], [8.42, 0.0, 8.89], [1.4, 1.4, 10.93], [8.42, 8.41, 12.93], [1.35, 1.4, 14.94], [8.42, 0.01, 17.03], [1.4, 4.21, 6.98], [8.42, 2.81, 8.89], [1.4, 4.21, 10.93], [8.42, 2.81, 12.93], [1.37, 4.24, 14.98], [8.42, 2.79, 17.02], [1.4, 7.02, 6.98], [8.42, 5.61, 8.89], [1.4, 7.02, 10.93], [8.42, 5.61, 12.92], [1.37, 6.98, 14.98], [8.42, 5.61, 17.17], [4.21, 1.4, 6.98], [2.8, 0.0, 8.89], [4.21, 1.4, 10.93], [2.79, 8.41, 12.96], [4.21, 1.4, 14.87], [2.83, 0.02, 16.77], [4.21, 4.21, 6.98], [2.8, 2.81, 8.89], [4.21, 4.21, 10.93], [2.8, 2.82, 12.95], [4.21, 4.26, 14.94], [2.83, 2.78, 16.77], [4.21, 7.02, 6.98], [2.8, 5.61, 8.89], [4.21, 7.02, 10.93], [2.8, 5.61, 12.93], [4.21, 6.97, 14.94], [2.82, 5.61, 17.02], [7.01, 1.4, 6.98], [5.61, 0.0, 8.89], [7.01, 1.4, 10.93], [5.62, 8.41, 12.95], [7.06, 1.4, 14.94], [5.59, 0.02, 16.78], [7.01, 4.21, 6.98], [5.61, 2.81, 8.89], [7.01, 4.21, 10.93], [5.62, 2.82, 12.95], [7.05, 4.24, 14.98], [5.59, 2.79, 16.78], [7.01, 7.02, 6.98], [5.61, 5.61, 8.89], [7.01, 7.02, 10.93], [5.62, 5.61, 12.93], [7.05, 6.98, 14.98], [5.6, 5.61, 17.03], [4.21, 5.65, 28.27], [2.11, 7.75, 28.86], [2.1, 7.8, 25.77], [4.2, 5.69, 25.43], [4.16, 5.72, 22.35], [2.08, 7.84, 22.76], [2.13, 7.71, 19.74], [4.22, 5.6, 19.32], [0.0, 5.65, 28.27], [6.32, 7.75, 28.86], [6.31, 7.8, 25.77], [8.41, 5.69, 25.43], [0.02, 5.67, 22.56], [6.31, 7.77, 22.77], [6.31, 7.73, 19.75], [0.01, 5.62, 19.71], [4.21, 1.44, 28.27], [2.11, 3.54, 28.86], [2.1, 3.59, 25.77], [4.2, 1.49, 25.43], [4.23, 1.45, 22.21], [2.13, 3.54, 22.75], [2.11, 3.51, 19.73], [4.21, 1.41, 18.77], [0.0, 1.44, 28.27], [6.32, 3.54, 28.86], [6.31, 3.59, 25.77], [8.41, 1.49, 25.43], [8.37, 1.5, 22.35], [6.26, 3.6, 22.75], [6.33, 3.49, 19.74], [0.02, 1.39, 19.33]], "relaxed_positions_A": [[1.4, 1.4, 6.98], [8.42, 0.0, 8.89], [1.4, 1.4, 10.93], [8.42, 8.41, 12.92], [1.36, 1.4, 14.94], [8.42, 0.03, 17.0], [1.4, 4.21, 6.98], [8.42, 2.81, 8.89], [1.4, 4.21, 10.93], [8.42, 2.81, 12.92], [1.37, 4.24, 14.97], [8.42, 2.78, 17.0], [1.4, 7.02, 6.98], [8.42, 5.61, 8.89], [1.4, 7.02, 10.93], [8.42, 5.61, 12.92], [1.37, 6.98, 14.97], [8.42, 5.61, 17.08], [4.21, 1.4, 6.98], [2.8, 0.0, 8.89], [4.21, 1.4, 10.93], [2.79, 8.41, 12.95], [4.21, 1.41, 14.87], [2.81, 0.01, 16.77], [4.21, 4.21, 6.98], [2.8, 2.81, 8.89], [4.21, 4.21, 10.93], [2.79, 2.82, 12.95], [4.21, 4.25, 14.94], [2.81, 2.8, 16.78], [4.21, 7.02, 6.98], [2.8, 5.61, 8.89], [4.21, 7.02, 10.93], [2.8, 5.61, 12.92], [4.21, 6.98, 14.93], [2.83, 5.62, 17.0], [7.01, 1.4, 6.98], [5.61, 0.0, 8.89], [7.01, 1.4, 10.93], [5.62, 8.41, 12.95], [7.05, 1.4, 14.93], [5.6, 0.01, 16.77], [7.01, 4.21, 6.98], [5.61, 2.81, 8.89], [7.01, 4.21, 10.93], [5.62, 2.82, 12.95], [7.05, 4.24, 14.97], [5.6, 2.8, 16.78], [7.01, 7.02, 6.98], [5.61, 5.61, 8.89], [7.01, 7.02, 10.93], [5.62, 5.61, 12.92], [7.05, 6.98, 14.97], [5.58, 5.62, 17.0], [4.23, 5.57, 28.26], [2.12, 7.68, 28.85], [2.11, 7.72, 25.76], [4.22, 5.62, 25.42], [4.21, 5.64, 22.41], [2.11, 7.75, 22.8], [2.09, 7.7, 19.74], [4.21, 5.61, 19.39], [0.02, 5.57, 28.26], [6.33, 7.68, 28.85], [6.32, 7.72, 25.76], [8.43, 5.62, 25.42], [0.01, 5.62, 22.51], [6.31, 7.74, 22.8], [6.32, 7.71, 19.74], [-0.01, 5.65, 19.62], [4.23, 1.36, 28.26], [2.12, 3.47, 28.85], [2.11, 3.51, 25.76], [4.22, 1.41, 25.42], [4.21, 1.42, 22.33], [2.12, 3.51, 22.8], [2.06, 3.55, 19.74], [4.2, 1.43, 18.84], [0.02, 1.36, 28.26], [6.33, 3.47, 28.85], [6.32, 3.51, 25.76], [8.43, 1.41, 25.42], [8.42, 1.43, 22.4], [6.3, 3.52, 22.8], [6.35, 3.55, 19.74], [0.0, 1.4, 19.39]], "largest_force_eV_per_A": 0.047}, "run_times": ["structure search with the learned potential PET-MAD and D3 (86 atoms): 149 s on 16 vCPUs (AMD EPYC).", "r²SCAN+rVV10 relaxation of a slab in our DFT code, 5 runs (32 to 86 atoms): 32 to 429 s each on 16 vCPUs (AMD EPYC, Intel Xeon).", "r²SCAN+rVV10 single point of a slab in our DFT code, 5 runs (32 to 86 atoms): 14 to 131 s each on 16 vCPUs (AMD EPYC)."]}